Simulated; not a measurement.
{"formula": "Zr6ZnTe2", "space_group": "P-62m", "property": "Bader charges", "method": {"name": "r²SCAN, with Bader's analysis of the density", "program": "our DFT code", "known_error": "In our tests on over 100 crystals, our DFT code's and VASP's mean charges of an element differed by 0.01 e in the median, and by about 0.3 e at most, in perchlorates, where our DFT code's match a calculation with all the electrons."}, "notes": ["Sites are numbered by element in the order of the structure's list, and are given only where an element's atoms differ by 0.05 e or more.", "A Bader charge is not an oxidation state: in a salt it's usually smaller, and in an alloy it also counts how the atoms share the space.", "Our own script averages the atoms' charges, and gives any maximum of the density on a bond between two like atoms of a non-metal or metalloid to those atoms.", "Electrons between the atoms, as in an electride, count as an atom's unless the density has a maximum there.", "The values leave out spin–orbit coupling."], "values": {"mean_charges_e": {"Zr": 0.86, "Zn": -1.67, "Te": -1.73}, "charges_of_unlike_sites_e": {"Zr1": 0.81, "Zr2": 0.9}, "mean_basin_volumes_Å3": {"Zr": 18.9, "Zn": 21.2, "Te": 30.8}}, "structure": {"cell": {"a": 7.613, "c": 3.915}, "sites": [["Zr", "3f", 0.4078, 0, 0], ["Zr", "3g", 0.7577, 0, 0.5], ["Zn", "1a", 0, 0, 0], ["Te", "2d", "1/3", "2/3", 0.5]], "relaxed_in": "r²SCAN", "starting_structure": "a calculated one from the Alexandria database"}, "ground_state": {"method": "r²SCAN", "program": "our DFT code", "energy_above_hull_meV_per_atom": 0, "magnetic_order": "none"}, "run_times": {"this_property": ["Our DFT code, r²SCAN single point with Bader charges (9 atoms, 637 k-points): 42 s on 4 vCPUs (AMD EPYC)."]}}